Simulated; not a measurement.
{"formula": "Li7TaO6", "space_group": "R3", "property": "core-level shift in X-ray photoemission", "of": {"line": "O 1s", "reference": "IrO₂, in space group 136"}, "method": {"name": "r²SCAN without spin–orbit coupling, with a core electron taken out of one atom in a supercell of 112 atoms, and the valence electrons relaxed (ΔSCF). Our own script subtracts the reference crystal's result", "program": "VASP 6.6.1, with our DFT code and pydefect 0.10.1 for a charged supercell's images", "known_error": "In our tests on 16 lines of oxides with a gap, 11 shifts were 0.4 to 1.5 eV above the measured ones, by 1.1 on average, and the others, which were Ti's and those of the narrow-gap Bi₂O₂Se, were up to 0.8 below them."}, "notes": ["The hole leaves the supercell charged. The screening part includes a correction of +0.64 eV for its periodic images, with the electrons' permittivity of 3.2 to 3.3 that our DFT code gives in r²SCAN.", "Counted from the valence band's top, as the known error's measurements of such crystals are too, a shift tells as much of that top as of the atom's charge. Counted from the Fermi level, as most spectra are, the line would lie higher by up to that top's real distance from the conduction band. The top is r²SCAN's, whose error differs between kinds of state, so a small shift between two crystals with unlike tops may be the functional's.", "The sites of O are numbered as the structure lists them, and a value without a site is the mean over its atoms.", "A positive shift is a higher binding energy than the reference's. The initial-state part is from the level's depth in the ground state, and the screening part is positive where the hole is screened less well than in the reference. Satellites, vibrations and surfaces are left out.", "The level's depth is from the crystal's own cell, and the screening part from two runs of the supercell with the same settings, with the hole and without. There the hole's atom is a species of its own, and the others may have softer PAW files.", "The reference was calculated at its measured structure.", "The remaining notes are on the crystal's structure and ground state.", "In a wide-gap oxide of Ti, V, Nb, Ta, Mo or W, the gap in r²SCAN is typically 0 to 15% below the measured edge of absorption, by our tests."], "values": {"binding_energy_from_the_valence_band_top_eV": 527.93, "binding_energy_shift_eV": -2.07, "initial_state_part_eV": -4.13, "screening_part_eV": 2.06, "binding_energy_from_the_valence_band_top_by_site_eV": {"O1": 527.92, "O2": 527.93}, "binding_energy_shift_by_site_eV": {"O1": -2.08, "O2": -2.07}, "initial_state_part_by_site_eV": {"O1": -4.12, "O2": -4.14}, "screening_part_by_site_eV": {"O1": 2.04, "O2": 2.07}, "counted_from": "the valence band's top", "reference_counted_from": "the Fermi level"}, "structure": {"cell": {"a": 5.516, "c": 14.576}, "sites": [["Li", "3a", 0, 0, 0], ["Li", "9b", 0.0061, 0.3893, 0.4619], ["Li", "9b", 0.0161, 0.729, 0.5641], ["Ta", "3a", 0, 0, 0.3476], ["O", "9b", 0.0487, 0.6766, 0.095], ["O", "9b", 0.0556, 0.3538, 0.9322]], "relaxed_in": "r²SCAN", "starting_structure": "a calculated one from the Materials Project"}, "ground_state": {"method": "r²SCAN", "program": "our DFT code", "energy_above_hull_meV_per_atom": 35, "magnetic_order": "none"}, "run_times": {"this_property": ["Our DFT code, r²SCAN DFPT permittivity and Born charges with their ground state (14 atoms, 4×4×4 k-mesh, 4×4×4 k-mesh for the field's response in a reduced basis): 65 s on 16 vCPUs (Intel Xeon).", "pydefect, image-charge correction: 2 s on 4 vCPUs (AMD EPYC).", "Its runs, timed or not, include those on its reference."]}}